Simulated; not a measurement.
{"formula": "Y3AuGe3", "space_group": "C2/m", "property": "orbital make-up of the electronic states", "method": {"name": "r²SCAN, with Löwdin's projections of the states", "program": "our DFT code", "known_error": "In our tests on 61 crystals, our DFT code and VASP agreed within 0.05 eV on a centre and 1 point on a share nine times in ten, but another choice of orbitals often changes a share by 10 to 60% of itself, and typically moves a centre by 0.1 eV, or by 0.3 for an early metal's d and 0.7 for a metal's p."}, "notes": ["Our DFT code projects the states on free atoms' orbitals, made orthogonal by Löwdin's method, and our own script averages over energy, so counts and shares are approximate.", "A shell's centre is the mean energy of the middle 80% of its filled states, over all its element's atoms, and its marks are the means around their 10% and 90% points. Its count includes its share of the bonds, so a formally empty shell has one too.", "Energies are from the Fermi level, and states are counted down to −12 eV, or −17 for Y 4d, Ge 4s and Ge 4p. A shell may have gaps between its marks, so its centre is a mean and needn't be a level. Weight in a distant band can pull a mark far out, and the centre too.", "Densities of states are of both spins, and are converged to about 5%, except beside narrow peaks and in dips. Those at the Fermi level are averaged over about 0.1 eV, so beside a steep edge they take in its tail.", "The rest of the states lies in shells that aren't named, such as most elements' outer s, or in no orbital, as between the atoms. Most metals' empty p shells aren't projected on, so their neighbours' counts and shares take in part of that weight.", "The d shell of Y is wide enough to take in part of the neighbours' states, so its weight in the filled states and at the Fermi level can be too high.", "These states are calculated without spin–orbit coupling, which would split Au 5d."], "values": {"filled_shells": {"Y 4d": {"electrons_per_atom": 2.1, "centre_eV": -2.4, "lower_mark_eV": -7.7, "upper_mark_eV": -0.4}, "Au 5d": {"electrons_per_atom": 9.5, "centre_eV": -5.67, "lower_mark_eV": -6.6, "upper_mark_eV": -4.2}, "Ge 4s": {"electrons_per_atom": 1.4, "centre_eV": -9.0, "lower_mark_eV": -10.9, "upper_mark_eV": -4.6}, "Ge 4p": {"electrons_per_atom": 3.0, "centre_eV": -3.03, "lower_mark_eV": -6.6, "upper_mark_eV": -1.1}}, "states_at_the_fermi_level_per_eV_per_atom": 0.3, "mean_states_per_eV_per_atom_in_ranges_from_the_fermi_level": {"−1.5 to 0 eV": 0.39, "−0.3 to 0 eV": 0.33, "0 to 0.3 eV": 0.61, "0 to 1.5 eV": 0.46}, "shares_at_the_fermi_level_percent": {"Y 4d": 66, "Ge 4p": 22, "Au 5d": 3, "Ge 4s": 2, "the rest": 8}, "states_at_the_fermi_level_per_eV_per_atom_of_its_element": {"Y 4d": 0.47, "Au 5d": 0.064, "Ge 4s": 0.014, "Ge 4p": 0.16}}, "structure": {"cell": {"a": 10.714, "b": 4.328, "c": 14.02, "beta": 110.06}, "sites": [["Y", "4i", 0.0304, 0, 0.3772], ["Y", "4i", 0.1031, 0, 0.9256], ["Y", "4i", 0.2399, 0, 0.2224], ["Au", "4i", 0.2576, 0, 0.6129], ["Ge", "4i", 0.3726, 0, 0.4574], ["Ge", "4i", 0.379, 0, 0.925], ["Ge", "4i", 0.4783, 0, 0.7739]], "relaxed_in": "r²SCAN", "starting_structure": "a calculated one from the Alexandria database"}, "ground_state": {"method": "r²SCAN", "program": "our DFT code", "energy_above_hull_meV_per_atom": 31, "magnetic_order": "none"}, "notes_on_the_results": {"notes": ["Within 1.5 eV of the Fermi level the density of states, per eV and atom and averaged over about 0.1 eV, is highest (0.72) at −0.50 eV. It stays above half of that from −0.72 to −0.18 eV. Within 1.5 eV of the Fermi level it is lowest (0.28) at −0.95 eV."]}, "run_times": {"this_property": ["Our DFT code, r²SCAN single point with density of states (14 atoms, 9×9×9 k-mesh, 17×17×17 k-mesh for the density of states): 4.6 min on 16 vCPUs (AMD EPYC)."]}}